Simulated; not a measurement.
{"formula": "TiOCl", "space_group": "Pmmn", "property": "relaxed structure and ground state", "method": {"name": "PBE", "program": "dft", "in_general": "The crystal is relaxed with density functional theory in a plane-wave PAW code, using PBE, a GGA functional, with spin. DFT starts from a learned potential's guess (PET-MAD or PET-OMat) where that lies near the starting structure, and from the starting structure too where the guess goes far. A few collinear magnetic orders are tried wherever a moment survives, and the relaxation keeps the starting symmetry unless such an order lowers it. All this is at 0 K, for perfectly ordered crystals, without zero-point energy, spin–orbit coupling, a Hubbard U or long-range dispersion forces."}, "values": {"volume_Å3_per_atom": 18.81, "density_g_per_cm3": 2.92, "formation_energy_eV_per_atom": -2.335, "band_gap_eV": 0.0, "magnetic_order": "none"}, "structure": {"origin_choice": 2, "cell": {"a": 3.256, "b": 4.023, "c": 8.614}, "sites": [["Ti", "2a", 0.25, 0.25, 0.0808], ["O", "2b", 0.25, 0.75, 0.0689], ["Cl", "2b", 0.25, 0.75, 0.7106]], "relaxed_in": "PBE", "starting_structure": "a measured one from the Crystallography Open Database", "before_relaxation": {"space_group": "Pmmn", "origin_choice": 2, "cell": {"a": 3.361, "b": 3.786, "c": 8.045}, "sites": [["Ti", "2a", 0.25, 0.25, 0.1193], ["O", "2b", 0.25, 0.75, 0.0554], ["Cl", "2b", 0.25, 0.75, 0.668]]}}, "measured": ["Measured at an unlisted temperature: a = 3.361 Å, b = 3.786 Å and c = 8.045 Å (Zhurnal Neorganicheskoi Khimii 35, 1945, 1990; COD 1534961). The relaxed volume is 10.2% larger. In the measured cell, the relaxed fractional coordinates put the farthest atom 0.34 Å from its measured place."], "notes_on_the_results": {"notes": ["Relaxed TiOCl: space group Pmmn, 6 atoms in the primitive cell, 18.81 Å³ per atom, 2.92 g/cm³", "Neighbours: Ti has 4 O (2 at 2.01 and 2 at 2.08 Å) and 2 Cl at 2.42 Å [TiO₄Cl₂ octahedron, angles 84 to 103°]. O has 4 Ti (2 at 2.01 and 2 at 2.08 Å). Cl has 2 Ti at 2.42 Å (84° apart). The shortest Ti–Ti distance is 2.94 Å.", "The strongest bonds, judged by their lengths, form layers, and the shortest contact between those is Cl–Cl at 4.46 Å.", "DFT ends in this structure both from the starting structure and from a learned potential's guess.", "Formation energy: −2.335 eV per atom, from hcp Ti (space group P6_3/mmc), O₂ molecules and Cl₂ molecules.", "Magnetism: no moments. No lower state came from starting with parallel or opposed spins.", "Band gap (PBE): none, so it is a metal. The density of states at the Fermi level, averaged over about 0.1 eV, is 0.59 per eV per atom."]}, "run_times": {"this_calculation": ["PBE single point, 27 runs: from 3 s (6 atoms, 192 k-points, light settings) to 18 s (12 atoms, 90 k-points, spin-polarised, light settings) on 4 vCPUs, summing to 3.5 min.", "PBE single point, 2 runs (24 atoms, spin-polarised, light settings): 5 s (54 k-points) and 7 s (48 k-points) on 16 vCPUs (AMD EPYC).", "PBE relaxation, 5 runs (6 atoms): from 8 s (120 k-points, spin-polarised, 2 steps) to 37 s (378 k-points, 11 steps) on 4 vCPUs, summing to 1.9 min.", "PBE relaxation, 10 runs: from 8 s (6 atoms, 780 k-points, 7 steps) to 60 s (12 atoms, 196 k-points, spin-polarised, 12 steps) on 16 vCPUs, summing to 4.2 min.", "PBE single point with band energies (6 atoms, 378 k-points, bands at 342 k-points): 16 s on 4 vCPUs (Intel Xeon).", "Together these used 94 vCPU-minutes."]}}